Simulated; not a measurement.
{"property": "capture of carriers at a defect's level", "host": "Hf₀.₅Zr₀.₅O₂ in hafnia's polar orthorhombic form, with Hf and Zr in alternate (001) planes", "formula": "HfZrO4", "space_group": "Pc", "defect": "C on a site of O next to a vacancy of O", "symbol": "C_O–v_O", "level": "(+1/0)", "lies_on": "site 1 of O's 4 kinds (1 Hf and 2 Zr at a mean 2.11 Å in the crystal) and site 1 of O's 4 kinds (1 Hf and 2 Zr at a mean 2.11 Å in the crystal)", "method": "Every value is calculated by DFT, and not measured, in our plane-wave PAW DFT code. Each is under its method's name: the screened hybrid HSE06; DD-r²SCAN, which is r²SCAN with a share of 1/ε∞ = 0.205 of unscreened exact exchange; the middle-range hybrid HISS; or plain r²SCAN, whose gap is too narrow. The cell has 144 sites, on r²SCAN's lattice, with one mean-value k-point and smooth cutoffs centred on 510 eV (HSE06 and HISS) and 540 eV (DD-r²SCAN and r²SCAN). Each charge's start came from a search of many sites, shapes and spins in r²SCAN and HSE06, on an earlier build. HSE06 relaxed those starts. To find two states that a downhill path joins, one charge's structure is then given the other charge and relaxed. Each method relaxed both states at those spins, and followed each along the line through the minima, with closed shells kept unpolarised. Lower electronic states were searched for at both minima's structures, and not at the other points. The points take a looser SCF tolerance than the default, which moved a test's energy by under 0.2 meV. Where the carrier leaves its orbital on the defect, the difference of the two curves is extended as a straight line. Levels have Kumagai and Oba's correction (Phys. Rev. B 89, 195205), and count from that method's own band edges. The ions beyond the cell are added, as a second vibration that a point charge displaces, to the relaxation energies, Huang–Rhys factors, light, barriers and cross-sections. Cross-sections follow Alkauskas, Yan and Van de Walle (Phys. Rev. B 90, 075202), on each method's anharmonic curves. All take HSE06's electron–phonon coupling with the bands within 26 meV of the edge, uncorrected for the cell's charge, and a point charge's Sommerfeld factor at HSE06's harmonic mean mass. That analysis is by our own code. There is no spin–orbit coupling, dispersion term, vibrational entropy or narrowing of the gap by vibrations.", "lab_check": {"result": "This kind missed most of the marks that were set before it was compared with measurements. Only its levels passed. The figures are HSE06's, mostly for Si, Ge and GaN, and no gate oxide or silicon nitride was checked.", "levels": "Passed in HSE06 and DD-r²SCAN, and missed in the other two. 55 of 57 were found, and missed by 0.13 eV on average (10% of the gap), and by up to 0.67. DD-r²SCAN's missed by 0.13, HISS's by 0.18 and r²SCAN's by 0.28. Differences within a host missed by 0.14 eV, which is 90% of their mean size, though those over 0.2 eV had the right sign in 93% of pairs. The only three in oxides (Ga₂O₃ and ZnO) were all about 0.4 eV too shallow (34 to 71% of their depth). HSE06's gaps of GaN and AlN are 8% too narrow, and the other hybrids' 5 to 16% too wide. Oxides' gaps may be further off.", "relaxation_energies": "Missed. 20 were too large by 0.17 eV on average (53% of the measured mean), as an offset and not a factor, and the other hybrids' were larger still. In GaN about 0.07 eV of that comes from how the measured ones are defined. Changes within a host were good to 28%, and those over 0.1 eV had the right sign in 96% of pairs. Ten phonon energies were 37% too low, largely as they leave out the ions beyond the cell.", "light": "Missed. All 16 energies were too low, by 0.45 eV on average (17%; DD-r²SCAN's missed by 12% and HISS's by 11%) and by up to 1.3 in ZnO, though changes over 0.2 eV within a host all had the right sign. Ten widths in GaN were within 11% on average, but their order was unreliable.", "cross_sections": "Missed badly. 30 of 44 got a value. The 16 that release under three times their relaxation energy were off by a median factor of 10, and by up to 10⁵. The other 14 were off by a median factor of about 6,000, and by up to 10¹⁰ or more, nearly all too low, as were all 7 at attractive centres.", "barriers": "Missed. The cross-sections' own had a value for only 11, which missed by 0.02 eV on average, or as much as their size. Of the 16 classical barriers on the curves, 8 were under 0.1 eV, and the rest were 0.12 to 2.3 eV. So a high barrier or a small cross-section here doesn't show that the real capture is slow."}, "known_error": "A random sample, of 69 levels of 25 defects, was repeated in HSE06 in a cell about twice as large, at one k-point. In gaps over 2 eV the levels moved by 0.3% of the gap on average, the relaxation energies by 1.5% of their mean and the barriers by 5% of theirs. In narrower gaps those were 1.3%, 7% and 27%, the last mostly in a few cases. Cross-sections typically moved under twofold, but at worst by over 10⁵ (in Ge). By the later, fuller set of those repeats, about one in nine distances between the minima, and one in seven Huang–Rhys factors, moved by 10% or more. Searching 26 crossings in all coordinates changed their barriers by about 20% of their mean, and lowered 5 by over 0.1 eV. In a small cell, VASP's HSE06 repeated 172 sums of the two relaxation energies to 0.3% of their mean in the wider gaps, and to 0.5% in the narrower. In one more it ended in another electronic state, and was 55% higher. A barrier that rests on an extended curve is rough. Searching 61 defects again, with three times the random moves, found a lower state at 7 of their 183 stable charges (4%).", "definitions": "Q is the mass-weighted distance along the straight line from the higher charge's minimum (x = 0) to the lower's (x = 1). A charge's relaxation energy is its energy at the other's structure above its own minimum. Its phonon energy is from the cell's curvature along Q about that minimum, and its Huang–Rhys factor counts the phonons in its relaxation. A barrier on the curves is the least classical energy at which the two states meet, with the carrier at its band's edge. Tunnelling or a crossing off the line can make a real activation energy far lower, and a repulsive centre's field adds to it. Marcus's is (released − λ)²/4λ, for the mean relaxation energy λ, where the two are within twofold. A capture is inverted if it releases more than the final charge's relaxation energy. Light's energies are vertical ones, between the level and that band's edge. They're given where they lie in the gap and both charges keep the carrier on the defect, and don't show that it glows. A width is at half height, for a Gaussian. It takes one vibration along the line for all those in the cell, and so is narrower than they would give wherever soft and stiff ones both take part. A cross-section is for direct capture by many phonons alone, into one final structure, and is the coefficient over √(3kT/m), with the density-of-states mass. It leaves out capture through excited or hydrogen-like states, other vibrations, Auger capture and light, so a real one can be far larger. The carrier is taken to be in its band, though many oxides trap holes by themselves. A host's atom between the sites, with an empty site beside it, has sometimes just swung aside by about 1 Å, with its bonds whole. A small v is a vacancy.", "notes_with_values_in_HSE06_unless_they_name_another_method": ["In this host HSE06 traps a hole with no defect, about 0.35 eV from its band's edge. So a defect binds one only by as much as its level is deeper than that.", "Some of these results are doubtful; see the notes after them."], "band_gap_eV": {"HSE06": 5.62, "DD-r²SCAN": 6.33, "HISS": 6.49, "r²SCAN": 4.47}, "level_above_valence_band_eV": {"HSE06": 2.44, "DD-r²SCAN": 2.89, "HISS": 3.12, "r²SCAN": 1.74}, "distance_between_the_minima_u½Å": {"HSE06": 3.13, "DD-r²SCAN": 3.13, "HISS": 3.11, "r²SCAN": 3.11}, "longest_move_of_an_atom_Å": {"HSE06": 0.14, "DD-r²SCAN": 0.14, "HISS": 0.14, "r²SCAN": 0.14}, "part_of_each_relaxation_energy_from_ions_beyond_the_cell_eV": 0.29, "states": [{"charge": 1, "net_spin_μB": 1, "structure_in_HSE06": "One C lies 0.89 Å from a 3-fold site of O, with 2 Zr at 2.15 to 2.28 Å, 2 Hf at 2.37 to 2.39 Å and 3 O at 2.45 to 2.72 Å. A 3-fold site of O is empty, 1.92 Å from the C.", "relaxation_energy_eV": {"HSE06": 1.1, "DD-r²SCAN": 1.13, "HISS": 1.19, "r²SCAN": 1.03}, "phonon_energy_meV": {"HSE06": 26, "DD-r²SCAN": 27, "HISS": 28, "r²SCAN": 25}, "Huang_Rhys_factor": {"HSE06": 35.0, "DD-r²SCAN": 35.0, "HISS": 36.0, "r²SCAN": 33.0}}, {"charge": 0, "net_spin_μB": 0, "structure_in_HSE06": "One C lies 0.86 Å from a 3-fold site of O, with 2 Zr at 2.11 to 2.18 Å, 2 Hf at 2.19 to 2.32 Å and 2 O at 2.63 to 2.68 Å. A 3-fold site of O is empty, 1.96 Å from the C.", "relaxation_energy_eV": {"HSE06": 1.15, "DD-r²SCAN": 1.17, "HISS": 1.22, "r²SCAN": 1.08}, "phonon_energy_meV": {"HSE06": 28, "DD-r²SCAN": 28, "HISS": 29, "r²SCAN": 27}, "Huang_Rhys_factor": {"HSE06": 34.0, "DD-r²SCAN": 35.0, "HISS": 35.0, "r²SCAN": 33.0}}], "electron_capture": {"reaction": "C_O–v_O(+1) + e⁻ → C_O–v_O(0)", "centre": "attractive", "energy_released_eV": {"HSE06": 3.18, "DD-r²SCAN": 3.44, "HISS": 3.37, "r²SCAN": 2.73}, "Marcus's_barrier_eV": {"HSE06": 0.93, "DD-r²SCAN": 1.14, "HISS": 0.98, "r²SCAN": 0.66}, "emitted_light_eV": {"HSE06": 2.03, "DD-r²SCAN": 2.27, "HISS": 2.16, "r²SCAN": 1.65}, "its_width_at_0_K_eV": {"HSE06": 0.51, "DD-r²SCAN": 0.51, "HISS": 0.52, "r²SCAN": 0.49}, "absorbed_light_that_frees_the_carrier_eV": {"HSE06": 4.28, "DD-r²SCAN": 4.57, "HISS": 4.56, "r²SCAN": 3.76}, "doubts_on_the_cross_section": "An attractive centre often captures much faster through its hydrogen-like states.", "direct_multiphonon_cross_section_at_300_K_cm²": {"HSE06": 9e-24, "DD-r²SCAN": "under 1e-24", "HISS": 1.8e-24, "r²SCAN": 3.1e-21}, "in_HSE06": {"coupling_eV_per_u½Å": 0.0066, "coupling_taken_at": "C_O–v_O(0)", "Sommerfeld_factor_at_300_K": 9.2, "coefficient_at_300_K_cm³_per_s": 7.8e-17, "cross_section_cm²": {"150 K": "under 1e-24", "450 K": 2.2e-22}, "its_activation_energy_near_300_K_eV": 0.18}}, "hole_capture": {"reaction": "C_O–v_O(0) + h⁺ → C_O–v_O(+1)", "centre": "neutral", "energy_released_eV": {"HSE06": 2.44, "DD-r²SCAN": 2.89, "HISS": 3.12, "r²SCAN": 1.74}, "barrier_rests_on_an_extended_curve_in": "HSE06, DD-r²SCAN, HISS and r²SCAN", "Marcus's_barrier_eV": {"HSE06": 0.38, "DD-r²SCAN": 0.66, "HISS": 0.77, "r²SCAN": 0.11}, "emitted_light_eV": {"HSE06": 1.34, "DD-r²SCAN": 1.76, "HISS": 1.94, "r²SCAN": 0.71}, "its_width_at_0_K_eV": {"HSE06": 0.49, "DD-r²SCAN": 0.5, "HISS": 0.51, "r²SCAN": 0.48}, "absorbed_light_that_frees_the_carrier_eV": {"HSE06": 3.59, "DD-r²SCAN": 4.06, "HISS": 4.34, "r²SCAN": 2.82}, "doubts_on_the_cross_section": "The coupling along the line is very weak, as it is where symmetry forbids it, so other vibrations, or a band just past the edge, may carry the capture. With the coupling at C_O–v_O(0) instead, HSE06 gives 3.6e-24 cm².", "direct_multiphonon_cross_section_at_300_K_cm²": {"HSE06": 2.5e-21, "DD-r²SCAN": 4.6e-24, "HISS": "under 1e-24", "r²SCAN": 2.9e-18}, "in_HSE06": {"coupling_eV_per_u½Å": 0.0016, "coupling_taken_at": "C_O–v_O(+1)", "Sommerfeld_factor_at_300_K": 1.0, "coefficient_at_300_K_cm³_per_s": 1.9e-14, "cross_section_cm²": {"150 K": 4.1e-22, "450 K": 1.4e-20}, "its_activation_energy_near_300_K_eV": 0.1}}, "agreement_between_methods": {"the_level_lies": {"in the gap's lower half": "HSE06, DD-r²SCAN, HISS and r²SCAN"}, "the_lower_barrier_on_the_curves_is": {"the hole's": "HSE06, DD-r²SCAN, HISS and r²SCAN"}, "the_electron's_capture_is": {"inverted": "HSE06, DD-r²SCAN, HISS and r²SCAN"}, "the_hole's_capture_is": {"inverted": "HSE06, DD-r²SCAN, HISS and r²SCAN"}, "range_of_λ_among_the_hybrids_as_percent_of_its_mean": 6}, "atoms_in_HSE06": {"orbital_that_takes_the_carrier": "By Löwdin's projections at x = 0.5 and one k-point, which can make like atoms differ, it has 52% on C1 (mostly p), 8% on Zr2 (mostly d), 8% on Zr1 (mostly d), 6% on Hf2 (mostly d) and 6% on O2 (mostly p), and 2% on the half of the atoms that is furthest from the defect.", "bonds_and_near_distances_that_change_most_Å_from_+1_to_0": ["O9–Hf2 2.340 → 2.530", "Hf2–C1 2.375 → 2.195", "O8–Zr2 2.241 → 2.390", "Zr1–O3 2.971 → 3.111", "O5–Zr4 2.871 → 2.749", "Zr2–C1 2.279 → 2.182", "Zr1–Hf1 3.928 → 3.847", "Zr3–Zr1 4.013 → 4.072"], "shortest_distances_between_a_vacancy's_neighbours_Å": ["Zr–Hf 3.78 → 3.77 (3.42 in the perfect crystal)", "Zr–Hf 3.93 → 3.85 (3.72 in the perfect crystal)", "Zr–Zr 4.01 → 4.07 (3.76 in the perfect crystal)"], "columns": "atom | place at x = 0, in Å from the defect's middle | move to x = 1, in Å | moments at x = 0 and 1, in μB | Bader charges likewise", "nearest_atoms": ["C1 | -0.94 -0.16 -0.13 | -0.02 -0.05 -0.04 | 0.55 0.00 | -1.67 -2.03", "Zr1 | 0.09 -1.68 1.00 | -0.05 -0.04 -0.07 | 0.09 0.00 | 2.56 2.52", "O1 | 1.67 2.19 -0.40 | 0.01 -0.01 0.01 | 0.00 0.00 | -1.40 -1.40", "Hf1 | 0.25 1.11 -1.77 | -0.06 -0.01 0.08 | 0.03 0.00 | 2.71 2.69", "Zr2 | -2.51 1.16 0.86 | 0.12 -0.04 -0.06 | 0.07 0.00 | 2.65 2.60", "Zr3 | 2.88 1.20 0.94 | 0.00 -0.01 0.01 | 0.00 0.00 | 2.71 2.70", "Hf2 | -2.11 -1.49 -1.71 | 0.07 0.04 0.08 | 0.05 0.00 | 2.72 2.65", "O2 | -0.93 2.27 -0.43 | 0.04 0.14 -0.02 | 0.09 0.00 | -1.35 -1.37", "O3 | 2.03 0.03 2.45 | 0.03 0.02 0.04 | 0.00 0.00 | -1.40 -1.40", "O4 | 3.48 -0.52 0.07 | -0.02 -0.01 0.00 | 0.00 0.00 | -1.38 -1.38", "O5 | -0.57 -0.45 -2.76 | -0.04 0.06 -0.05 | 0.00 0.00 | -1.36 -1.36", "O6 | -0.98 -2.87 -0.39 | -0.02 -0.13 0.00 | 0.04 0.00 | -1.38 -1.39", "O7 | 2.04 0.10 -2.38 | -0.03 -0.01 0.02 | 0.00 0.00 | -1.39 -1.39", "O8 | -3.78 2.51 2.13 | 0.00 0.03 0.01 | 0.01 0.00 | -1.38 -1.39", "Zr4 | -2.49 1.10 -4.23 | 0.01 -0.03 0.03 | 0.00 0.00 | 2.75 2.75", "O9 | -3.78 -2.55 -2.96 | -0.05 -0.06 -0.04 | 0.00 0.00 | -1.38 -1.37"]}, "curves_in_HSE06": {"columns": "x | Q in u½Å | the cell's energy in eV above its own minimum, of C_O–v_O(+1) | of C_O–v_O(0). Brackets mark a point that the curve leaves out, as one charge's electrons are changing their state there or before it, and a dash one that wasn't obtained.", "points": ["-1.75 | -5.50 | 2.611 | (5.825)", "-1.30 | -4.07 | 1.408 | 4.220", "-0.86 | -2.68 | 0.604 | 2.828", "-0.41 | -1.30 | 0.140 | 1.685", "0.00 | 0.00 | 0.000 | 0.864", "0.25 | 0.78 | 0.051 | 0.494", "0.50 | 1.57 | 0.203 | 0.224", "0.75 | 2.35 | 0.459 | 0.057", "1.00 | 3.13 | 0.818 | 0.000", "1.40 | 4.37 | (1.562) | 0.149", "1.79 | 5.60 | – | 0.613", "2.18 | 6.82 | – | 1.415", "2.57 | 8.05 | – | 2.618"]}, "host_crystal": {"primitive_cell_Å": ["0.0000 5.0511 0.0000", "-0.0077 0.0000 5.0781", "5.2654 0.0000 -0.0080"], "supercell_matrix": [[-2, 1, -1], [1, -2, -1], [-1, -2, 1]], "nearest_image_Å": 12.5, "means_over_directions_in_r²SCAN": {"optical_permittivity": 4.88, "static_permittivity": 23.6, "mean_longitudinal_optical_phonon_meV": 83}, "masses_of_one_band_and_valley_in_HSE06": {"electron": {"density_of_states": 1.8, "harmonic_mean": 1.8}, "hole": {"density_of_states": 2.5, "harmonic_mean": 1.7}}}, "notes_on_the_results": {"notes_with_values_in_HSE06_unless_they_name_another_method": ["This C_O–v_O(+1) lies 0.15 eV above the lowest that was found at that charge, which lies on site 3 of O's 4 kinds (2 Hf and 2 Zr at a mean 2.19 Å in the crystal) and site 4 of O's 4 kinds (2 Hf and 2 Zr at a mean 2.19 Å in the crystal). The level between the two charges' lowest states, which needs a change of site, is at 2.59 eV from the valence band's edge.", "C_O–v_O(+1) is never the lowest charge (a negative U), by at least 0.37 eV: +2 and 0 are equal at 2.96 eV from the valence band's edge, though their lowest states and its own aren't all on one kind of site."]}, "run_times": ["HSE06 relaxation and search for lower electronic states in our DFT code, 4 runs (143 atoms): 27 to 47 s each on one H100.", "HSE06 in our DFT code: both charges' relaxations, the points of both curves, and the searches for lower electronic states (143 atoms): 227 s on one H100.", "HSE06 relaxation of the perfect supercell, and band edges in the primitive cell, in our DFT code (144 atoms): 24 s on one H200.", "HSE06 electron–phonon couplings with the band edges in our DFT code (143 atoms): 141 s on one H100.", "DD-r²SCAN in our DFT code: both charges' relaxations, the points of both curves, and the searches for lower electronic states (143 atoms): 292 s on one H100.", "DD-r²SCAN relaxation of the perfect supercell, and band edges in the primitive cell, in our DFT code (144 atoms): 24 s on one H200.", "HISS in our DFT code: both charges' relaxations, the points of both curves, and the searches for lower electronic states (143 atoms): 367 s on one H100.", "HISS relaxation of the perfect supercell, and band edges in the primitive cell, in our DFT code (144 atoms): 34 s on one H200.", "r²SCAN in our DFT code: both charges' relaxations, the points of both curves, and the searches for lower electronic states (143 atoms): 1,120 s on 32 vCPUs (Intel Xeon 6975P-C).", "r²SCAN relaxation of the perfect supercell, and band edges in the primitive cell, in our DFT code (144 atoms): 17 s on 32 vCPUs (AMD EPYC)."]}